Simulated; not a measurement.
{"formula": "Y2MoO5", "space_group": "Pnma", "property": "pair of antisites", "of": {"defect": "Mo and Y on each other's sites", "charge": 0}, "method": {"name": "r²SCAN+U (U = 2.7 eV on Mo) supercell, relaxed in a fixed cell", "program": "dft", "known_error": "It wasn't checked against measurement; in our tests larger cells changed it by up to 0.52 eV, and may change it by more where the two atoms aren't neighbours or leave their sites."}, "notes": ["Two nearby atoms of unlike elements, from among Mo and Y, were exchanged in a ferromagnetic supercell of 128 atoms that repeats every 11.7 Å, and all atoms were relaxed in the fixed cell.", "Only the neutral defect was calculated, though in a crystal with a gap a charged one may cost less.", "The remaining notes are on the crystal's structure and ground state.", "The gap in r²SCAN+U may be too narrow, but a U on Mo or W can also open a gap in a crystal that is really a metal.", "r²SCAN+U can choose the wrong magnetic order, or give one to a crystal that really has none."], "caution": "Some of these results are doubtful; see the notes after them.", "structure": {"cell": {"a": 9.566, "b": 6.512, "c": 5.84}, "sites": [["Y", "8d", 0.1735, 0.001, 0.0286], ["Mo", "4c", 0.4994, 0.25, 0.9444], ["O", "4c", 0.0037, 0.25, 0.9309], ["O", "4c", 0.1832, 0.25, 0.3392], ["O", "4c", 0.2918, 0.25, 0.8188], ["O", "8d", 0.0901, 0.5306, 0.6562]], "relaxed_in": "r²SCAN+U (U = 2.7 eV on Mo)", "starting_structure": "a calculated one from the Alexandria database"}, "values": {"energy_to_exchange_two_nearby_atoms_eV": 2.01}, "ground_state": {"method": "r²SCAN+U", "program": "dft", "energy_above_hull_meV_per_atom": 33, "magnetic_order": "ferromagnetic", "kind_of_order_is_decided_in_this_method": false}, "notes_on_the_results": {"notes": ["The cheapest pair is Mo–Y (3.55 Å), whose exchange takes 2.01 eV.", "The mean distance to the atoms that were nearest to each site goes from 2.12 to 2.27 Å with Y on Mo's site (7 O, which end at 2.20 to 2.37 Å) and from 2.37 to 2.27 Å with Mo on Y's site (8 O, which end at 2.02 to 2.86 Å). Those atoms are each site's nearest before the swap, and needn't be so afterwards.", "The exchanged atoms' moments: Mo +1.2 μB, against +1.2 on its own site. Each is counted in a sphere whose size follows the atom's shortest bond, so part of a change can come from that. The crystal's gap in r²SCAN+U is 2.01 eV, and the swap leaves 1.0 empty states in it, about 1.5 eV above the valence band. Further empty levels lie down to about 0.1 eV under the conduction band.", "With a U, electrons can settle in several states. Those beside the swap weren't fully searched, and no start moved an electron between atoms, so a lower state may have been missed.", "A learned potential (PET-OMat) gave DFT its first guesses. It also pushed the atoms around this pair to look for other minima, and the lowest that it reached in that way led DFT to a higher form. Also relaxed: Mo–Y (3.53 Å), 0.05 eV higher; Mo–Y (3.36 Å) from its first guess, 0.20 eV higher; Mo–Y (3.61 Å), 0.20 eV higher; Mo–Y (3.55 Å) from a pushed guess, 0.27 eV higher; Mo–Y (3.86 Å), 0.28 eV higher; Mo–Y (3.36 Å) from a pushed guess, 0.44 eV higher.", "The remaining notes are on the crystal's structure and ground state.", "The magnetic order is undecided, since the lowest states are too close to rank with confidence.", "The gap depends on the order: in r²SCAN+U and on the same k-points, another state, with opposed spins and no net moment, has a gap that is 0.46 eV wider.", "A U works against bonds between atoms of Mo or W, and favours moments in their place. In this crystal, atoms of Mo or W have moments, and their polyhedra share edges or faces. Not all such neighbours really bond. But if these do, their moments, their couplings and the gap may be false, and a form with shorter bonds may be more stable. An oxide may also seem much more stable than it is: of 36 with such moments, the U lowered the energy above the hull in 28, and by over 100 meV per atom in 11."]}, "run_times": {"this_property": ["The learned potential PET-OMat, relaxations of a supercell with an antisite pair (128 atoms, 5 defect positions): 57 s on 16 vCPUs (AMD EPYC).", "r²SCAN+U relaxation in a fixed cell, 13 runs (128 atoms, 9 k-points, spin-polarised): from 4.4 min (5 steps) to 14 min (12 steps) on 16 vCPUs (AMD EPYC), summing to 1.8 h.", "r²SCAN+U single point, 9 runs (128 atoms, spin-polarised): from 2.1 min (9 k-points) to 3.2 min (16 k-points) on 16 vCPUs (AMD EPYC), summing to 24 min.", "r²SCAN+U single point, 2 runs (32 atoms, spin-polarised): 61 s (36 k-points) and 66 s (64 k-points) on 4 vCPUs (Intel Xeon).", "Together these used 35 vCPU-hours.", "Its runs, timed or not, include those on the perfect crystal."]}}